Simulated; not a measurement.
{"formula": "PbO2", "space_group": "Pa-3", "property": "shifts of the vibrations at Γ with pressure", "method": {"name": "harmonic modes at Γ, from force constants by perturbation theory in r²SCAN, in cells with 2% less and more volume, with the shape and atoms relaxed", "program": "The DFT code, with our own scripts for the modes and their slopes", "known_error": "In our only test on a metal, Sb, the slope was nearly twice the measured one, while in 14 insulators without moments, half of 62 measured slopes, all under 10 cm⁻¹ per GPa, were met within 0.4."}, "notes": ["A Grüneisen parameter is −d ln ν/d ln V, and a slope is that times the frequency over the bulk modulus, both at zero pressure and 0 K.", "Under 50 cm⁻¹ neither a Grüneisen parameter nor a slope counts as a value, since a small error in the forces can change them much.", "In our tests, two codes' Grüneisen parameters differed by up to 0.15 for lines above 170 cm⁻¹, and mostly by up to 0.4 for those from 90 to 150, and none under 90 was compared. For a line near 90 cm⁻¹ that pressure softens fast, they were −5.9 and −4.4.", "In our tests on 20 non-magnetic metals in r²SCAN, 1.5 times the k-points along each axis changed the highest line's Grüneisen parameter by 3% or less in 18, and by 10 and 14% in the other two.", "The k-points can move a metal's low modes far: in our tests a denser mesh raised one by half in one metal, and made a large imaginary one real in another.", "The vibrations are calculated without spin–orbit coupling, which can shift them with such heavy atoms."], "caution": "Some of these results are doubtful; see the notes after them.", "values": {"highest_mode_slope_cm-1_per_GPa": 5.9, "highest_mode_gruneisen_parameter": 1.71, "least_gruneisen_parameter_of_modes_from_50_cm-1": 0.2, "modes": [{"frequency_cm-1": 29, "symmetry": "Tu", "allowed_in": "infrared", "gruneisen_parameter": null, "slope_cm-1_per_GPa": null, "kinetic_energy_and_motion": "Pb 53%, O 47%"}, {"frequency_cm-1": 107, "symmetry": "Eu", "allowed_in": "neither Raman nor infrared", "gruneisen_parameter": 1.0, "slope_cm-1_per_GPa": 0.7, "kinetic_energy_and_motion": "Pb 97%"}, {"frequency_cm-1": 116, "symmetry": "Au", "allowed_in": "neither Raman nor infrared", "gruneisen_parameter": 1.8, "slope_cm-1_per_GPa": 1.3, "kinetic_energy_and_motion": "Pb 97%"}, {"frequency_cm-1": 132, "symmetry": "Tu", "allowed_in": "infrared", "gruneisen_parameter": 0.2, "slope_cm-1_per_GPa": 0.1, "kinetic_energy_and_motion": "Pb 53%, O 47%"}, {"frequency_cm-1": 171, "symmetry": "Ag", "allowed_in": "Raman", "gruneisen_parameter": 0.6, "slope_cm-1_per_GPa": 0.6, "kinetic_energy_and_motion": "O 100%"}, {"frequency_cm-1": 197, "symmetry": "Tu", "allowed_in": "infrared", "gruneisen_parameter": 1.64, "slope_cm-1_per_GPa": 2.0, "kinetic_energy_and_motion": "Pb 98%"}, {"frequency_cm-1": 238, "symmetry": "Tg", "allowed_in": "Raman", "gruneisen_parameter": 1.57, "slope_cm-1_per_GPa": 2.3, "kinetic_energy_and_motion": "O 100%"}, {"frequency_cm-1": 242, "symmetry": "Au", "allowed_in": "neither Raman nor infrared", "gruneisen_parameter": 0.4, "slope_cm-1_per_GPa": 0.6, "kinetic_energy_and_motion": "O 97%"}, {"frequency_cm-1": 345, "symmetry": "Eg", "allowed_in": "Raman", "gruneisen_parameter": 2.59, "slope_cm-1_per_GPa": 5.5, "kinetic_energy_and_motion": "O 100%; stretches Pb–O"}, {"frequency_cm-1": 397, "symmetry": "Tu", "allowed_in": "infrared", "gruneisen_parameter": 2.43, "slope_cm-1_per_GPa": 6.0, "kinetic_energy_and_motion": "O 93%; stretches Pb–O"}, {"frequency_cm-1": 440, "symmetry": "Tg", "allowed_in": "Raman", "gruneisen_parameter": 1.76, "slope_cm-1_per_GPa": 4.8, "kinetic_energy_and_motion": "O 100%; stretches Pb–O"}, {"frequency_cm-1": 533, "symmetry": "Tu", "allowed_in": "infrared", "gruneisen_parameter": 1.72, "slope_cm-1_per_GPa": 5.7, "kinetic_energy_and_motion": "O 98%; stretches Pb–O"}, {"frequency_cm-1": 540, "symmetry": "Eu", "allowed_in": "neither Raman nor infrared", "gruneisen_parameter": 1.65, "slope_cm-1_per_GPa": 5.5, "kinetic_energy_and_motion": "O 97%; stretches Pb–O"}, {"frequency_cm-1": 555, "symmetry": "Tg", "allowed_in": "Raman", "gruneisen_parameter": 1.71, "slope_cm-1_per_GPa": 5.9, "kinetic_energy_and_motion": "O 100%; stretches Pb–O"}], "bulk_modulus_GPa": 161}, "measured": ["Measured on PbO2 (III): bulk modulus 223 GPa.", "Measured on PbO2 (P42/mnm): bulk modulus 170 GPa."], "structure": {"cell": {"a": 5.367}, "sites": [["Pb", "4a", 0, 0, 0], ["O", "8c", 0.3369, 0.3369, 0.3369]], "relaxed_in": "r²SCAN", "starting_structure": "a calculated one from the Materials Cloud three-dimensional crystals database, as copied in the data set Massive Atomic Diversity"}, "ground_state": {"method": "r²SCAN", "program": "dft", "energy_above_hull_meV_per_atom": 35, "magnetic_order": "none"}, "notes_on_the_results": {"notes": ["The line at 29 cm⁻¹ would turn imaginary within the range of volume, so its slope holds only close to the relaxed crystal.", "If it's really a metal, free electrons largely hide the infrared lines.", "A separate calculation of its harmonic spectrum, by frozen waves, found no imaginary mode at its own wavevectors.", "The remaining notes are on the crystal's structure and ground state.", "The crystal lies 35 meV per atom above another structure of this formula, a measured one (COD 9014175) in space group P4_2/mnm.", "The ground state's bands, in r²SCAN, touch or overlap only slightly, and that functional can close a real gap."]}, "run_times": {"this_property": ["r²SCAN relaxation in a fixed cell, 3 runs (12 atoms, 9×9×9 k-mesh): from 6 s (1 step) to 8 s (3 steps) on 16 vCPUs (AMD EPYC), summing to 20 s.", "r²SCAN DFPT Γ-point phonons with their ground state, 3 runs (12 atoms, 9×9×9 k-mesh): 5.0 to 6.7 min each on 16 vCPUs (AMD EPYC), summing to 17 min.", "Together these used 4.7 vCPU-hours."]}}